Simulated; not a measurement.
{"formula": "Rb3Na2AgF9", "space_group": "C2/m", "property": "Bader charges", "method": {"name": "r²SCAN, with Bader's analysis of the density", "program": "our DFT code", "known_error": "In our tests on over 100 crystals, our DFT code's and VASP's mean charges of an element differed by 0.01 e in the median, and by about 0.3 e at most, in perchlorates, where our DFT code's match a calculation with all the electrons."}, "notes": ["Sites are numbered by element in the order of the structure's list, and are given only where an element's atoms differ by 0.05 e or more.", "A Bader charge is not an oxidation state: in a salt it's usually smaller, and in an alloy it also counts how the atoms share the space.", "Our own script averages the atoms' charges, and gives any maximum of the density on a bond between two like atoms of a non-metal or metalloid to those atoms.", "Electrons between the atoms, as in an electride, count as an atom's unless the density has a maximum there.", "The remaining notes are on the crystal's structure and ground state.", "Without a U, r²SCAN can turn an insulating oxide or halide with moments into a metal.", "r²SCAN can give a metal moments that are too large, or that the real one lacks, and can choose the wrong order."], "caution": "The crystal's structure or ground state is in some doubt; see the notes after the results.", "values": {"mean_charges_e": {"Rb": 0.91, "Na": 0.9, "Ag": 1.71, "F": -0.69}, "charges_of_unlike_sites_e": {"F1": -0.81, "F2": -0.79, "F3": -0.68, "F4": -0.62}, "mean_basin_volumes_Å3": {"Rb": 24.9, "Na": 7.6, "Ag": 11.2, "F": 15.8}}, "structure": {"cell": {"a": 10.678, "b": 6.043, "c": 7.542, "beta": 90.8}, "sites": [["Rb", "2a", 0, 0, 0], ["Rb", "4i", 0.3303, 0, 0.7073], ["Na", "4i", 0.3352, 0, 0.1681], ["Ag", "2c", 0, 0, 0.5], ["F", "2b", 0, 0.5, 0], ["F", "4e", 0.25, 0.25, 0], ["F", "4i", 0.1676, 0, 0.3599], ["F", "8j", 0.0685, 0.2305, 0.6575]], "relaxed_in": "r²SCAN", "starting_structure": "a calculated one from the Alexandria database"}, "ground_state": {"method": "r²SCAN", "program": "our DFT code", "energy_above_hull_meV_per_atom": 22, "magnetic_order": "ferromagnetic", "kind_of_order_is_decided_in_this_method": false}, "notes_on_the_results": {"notes": ["The remaining notes are on the crystal's structure and ground state.", "The crystal's relaxation began in space group P-3m1 with 15 atoms in the primitive cell, and didn't keep that symmetry.", "The magnetic order is undecided, since the lowest states are too close to rank with confidence.", "The ground state's Fermi level lies about 0.1 eV below a gap of about 0.5 eV, with 1 hole between them for every 15 atoms."]}, "run_times": {"this_property": ["Our DFT code, r²SCAN single point with Bader charges (30 atoms, 256 k-points, spin-polarised): 5.5 min on 16 vCPUs (Intel Xeon)."]}}